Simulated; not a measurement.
{"formula": "NaMgBi", "space_group": "P4/nmm", "property": "band gap", "method": {"name": "HSE06, without phonons or spin–orbit coupling, but for the values that name the coupling", "program": "dft", "known_error": "In our tests on 56 compounds of Tl, Pb or Bi, HSE06 without spin–orbit coupling missed the measured gap by 0.5 eV on average, and was usually too wide."}, "notes": ["HSE06's band edges were sought on its k-mesh, at points where the ground state's bands lie at or near their edges, and where its own levels pointed to a narrower gap. So a place that symmetry doesn't fix is usually taken from those bands, and is only rough.", "The change that spin–orbit coupling makes to the gap is from HSE06 made self-consistent with it.", "The gap with the coupling is the one to compare with measurement.", "In our tests on 16 gaps under 4 eV, HSE06 with the coupling was 0.2 eV narrower than measured on average, and it can be 1 eV narrower in an ionic crystal.", "Coordinates of k are in the reciprocal axes of the conventional cell.", "The remaining notes are on the crystal's structure and ground state.", "The ground state's two gaps alone don't show whether spin–orbit coupling has inverted the bands."], "caution": "Some of these results are doubtful; see the notes after them.", "structure": {"origin_choice": 2, "cell": {"a": 4.689, "c": 7.76}, "sites": [["Na", "2c", 0.25, 0.25, 0.3534], ["Mg", "2a", 0.75, 0.25, 0], ["Bi", "2c", 0.25, 0.25, 0.7674]], "relaxed_in": "r²SCAN+rVV10", "starting_structure": "a calculated one, made by putting other elements into a structure from the Materials Project or the Crystallography Open Database and relaxing it with the learned potential PET-OMat"}, "values": {"band_gap_eV": 0.72, "gap_type": "indirect, but nearly direct", "valence_top_at": "near k = (0.17, 0, 0)", "conduction_bottom_at": "Γ", "least_direct_gap_eV": 0.74, "least_direct_gap_at": "Γ", "band_gap_with_spin_orbit_eV": 0.12, "gap_type_with_spin_orbit": "direct, or nearly so", "least_direct_gap_with_spin_orbit_eV": 0.12}, "ground_state": {"method": "r²SCAN+rVV10", "program": "dft", "energy_above_hull_meV_per_atom": 0, "band_gap_eV": 0.74, "band_gap_with_spin_orbit_eV": 0.21, "magnetic_order": "none"}, "notes_on_the_results": {"notes": ["At their nearest, the two edges' k-points lie 0.22 Å⁻¹ apart.", "In so narrow a gap the coupling may have inverted the bands, which this calculation doesn't check."]}, "run_times": {"this_property": ["HSE06 single point with band energies (6 atoms, 108 k-points, bands at 4 k-points): 12 s on 16 vCPUs (AMD EPYC).", "HSE06+SOC single point with band energies, 3 runs (6 atoms, 108 k-points): from 36 s (bands at 1 k-point) to 2.5 min (bands at 3 k-points) on 16 vCPUs, summing to 4.5 min.", "Together these used 75 vCPU-minutes."]}}